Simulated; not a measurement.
{"formula": "CuCd2GaS4", "space_group": "Cm", "property": "phonon spectrum", "method": {"name": "harmonic phonons by finite displacements in r²SCAN", "program": "The DFT code for the forces and phonopy 4.13 for the dynamical matrices, with our own scripts for the force constants, their interpolation and the sums", "known_error": "In our tests of r²SCAN on insulators without moments, the highest optical frequency at Γ, without any longitudinal shift, was typically 1.3% from the measured one (91 crystals) and the entropy at 298 K 1.2% (62), with nine in ten within about 6 and 4%, but one soft polar mode was 30% too low. Those tests had phonopy's usual interpolation, and not this one, which hasn't been tested against measurement. It's least sure for the softest sound waves, which it can make too stiff or too soft, and so for the displacements, above all in layers, chains or molecules."}, "notes": ["The force constants are from frozen waves at 6 distinct wavevectors, on a superlattice that is at least 7 Å across.", "On a superlattice under 10 Å across the displacements may be off by 5% or more, since it has few of the long waves on which they rest.", "The sums over the modes are given whether or not the crystal survives to each temperature, and leave out anharmonicity and thermal expansion.", "An instability between the calculated wavevectors could be missed, as could a weak one to a uniform strain.", "The Debye temperature is that of a Debye spectrum with the same mean frequency, and can lie far from the usual one, which rests on the sound waves.", "Wavevectors q are in the reciprocal axes of the conventional cell.", "The remaining notes are on the crystal's structure and ground state.", "r²SCAN puts Cu's and Ag's filled d levels too high, so such a compound's gap is typically 0.6 to 1.1 eV too narrow, and can close."], "caution": "Some of these results are doubtful; see the notes after them.", "values": {"has_imaginary_modes": false, "highest_frequency_cm-1": 360, "optical_frequencies_at_gamma_cm-1": [47, 49, 50, 56, 71, 81, 114, 144, 167, 216, 240, 244, 248, 252, 271, 282, 296, 308, 322, 326, 341], "frequencies_at_zone_boundary_cm-1": {"q = (1, 0, 0)": [33, 34, 41, 48, 48, 69, 80, 82, 110, 113, 128, 152, 216, 238, 243, 244, 253, 275, 295, 297, 306, 325, 335, 359], "q = (1/2, 1/2, 1/2)": [39, 47, 54, 64, 66, 71, 88, 90, 136, 145, 159, 164, 232, 262, 264, 269, 274, 281, 285, 310, 314, 322, 332, 338], "q = (0, 0, 1/2)": [40, 42, 50, 52, 60, 72, 77, 81, 96, 118, 134, 156, 222, 237, 238, 248, 269, 280, 287, 295, 304, 329, 330, 354], "q = (1, 0, 1/2)": [40, 42, 46, 51, 60, 72, 78, 78, 101, 120, 137, 154, 222, 238, 239, 248, 264, 277, 289, 295, 307, 322, 333, 360], "q = (1/2, 1/2, 0)": [54, 57, 63, 66, 69, 74, 85, 101, 135, 143, 157, 160, 235, 263, 266, 268, 278, 284, 294, 305, 312, 324, 334, 336]}, "dispersion_cm-1": {"(ζ, 0, 0)": {"ζ = 0": [0, 0, 0, 47, 49, 50, 56, 71, 81, 114, 144, 167, 216, 240, 244, 248, 252, 271, 282, 296, 308, 322, 326, 341], "ζ = 1/4*": [11, 13, 34, 46, 49, 50, 58, 74, 81, 113, 143, 165, 216, 240, 244, 248, 253, 272, 282, 296, 308, 323, 326, 344], "ζ = 1/2*": [21, 24, 44, 49, 50, 60, 67, 79, 80, 112, 142, 161, 216, 239, 244, 246, 253, 274, 286, 297, 308, 324, 329, 351], "ζ = 3/4*": [29, 31, 42, 48, 49, 67, 80, 80, 97, 111, 136, 155, 216, 238, 244, 244, 253, 275, 292, 297, 307, 324, 333, 357], "ζ = 1": [33, 34, 41, 48, 48, 69, 80, 82, 110, 113, 128, 152, 216, 238, 243, 244, 253, 275, 295, 297, 306, 325, 335, 359]}, "(0, ζ, 0)": {"ζ = 0": [0, 0, 0, 47, 49, 50, 56, 71, 81, 114, 144, 167, 216, 240, 244, 248, 252, 271, 282, 296, 308, 322, 326, 341], "ζ = 1/4*": [37, 42, 46, 59, 63, 74, 79, 83, 118, 131, 143, 164, 239, 244, 256, 262, 265, 277, 279, 306, 316, 316, 329, 335], "ζ = 1/2*": [52, 61, 63, 66, 69, 73, 85, 101, 134, 143, 157, 160, 235, 264, 266, 268, 279, 284, 293, 305, 312, 324, 334, 336], "ζ = 3/4*": [44, 58, 59, 66, 71, 73, 86, 99, 122, 131, 135, 151, 235, 244, 255, 262, 266, 279, 286, 306, 315, 318, 328, 347], "ζ = 1": [33, 34, 41, 48, 48, 69, 80, 82, 110, 113, 128, 152, 216, 238, 243, 244, 253, 275, 295, 297, 306, 325, 335, 359]}, "(0, 0, ζ)": {"ζ = 0": [0, 0, 0, 47, 49, 50, 56, 71, 81, 114, 144, 167, 216, 240, 244, 248, 252, 271, 282, 296, 308, 322, 326, 341], "ζ = 1/8*": [14, 15, 30, 47, 51, 53, 60, 73, 81, 115, 143, 166, 217, 240, 245, 246, 256, 271, 282, 296, 307, 323, 327, 343], "ζ = 1/4*": [27, 29, 46, 54, 55, 58, 66, 78, 80, 118, 140, 162, 219, 239, 242, 246, 263, 274, 284, 296, 306, 326, 329, 347], "ζ = 3/8*": [35, 41, 45, 56, 58, 70, 76, 78, 88, 119, 136, 158, 221, 238, 239, 248, 267, 279, 285, 295, 305, 328, 330, 352], "ζ = 1/2": [40, 42, 50, 52, 60, 72, 77, 81, 96, 118, 134, 156, 222, 237, 238, 248, 269, 280, 287, 295, 304, 329, 330, 354]}}, "density_of_states": {"bin_width_cm-1": 20, "percent_of_modes": [0, 2, 12, 12, 7, 2, 5, 6, 2, 0, 0, 5, 7, 11, 7, 8, 9, 2]}, "mean_frequency_cm-1": 187, "mean_frequency_by_element_cm-1": {"Cu": 99, "Cd": 103, "Ga": 165, "S": 257}, "debye_temperature_of_the_mean_frequency_K": 359, "widest_gap_cm-1": 49, "branch_groups": [{"branches": 12, "range_cm-1": [0, 167], "kinetic_energy_percent": {"Cd": 44, "Cu": 24, "Ga": 18, "S": 14}}, {"branches": 12, "range_cm-1": [216, 360], "kinetic_energy_percent": {"S": 86}}], "zero_point_energy_meV_per_atom": 34.8, "vibrational_free_energy_meV_per_atom": {"50 K": 34, "100 K": 29, "200 K": 9, "298 K": -21, "600 K": -156, "1000 K": -395}, "vibrational_entropy_J_per_K_mol_atoms": {"50 K": 5.3, "100 K": 12.8, "200 K": 25.2, "298 K": 34.0, "600 K": 50.7, "1000 K": 63.2}, "isochoric_heat_capacity_J_per_K_mol_atoms": {"50 K": 7.9, "100 K": 14.4, "200 K": 20.8, "298 K": 22.9, "600 K": 24.4, "1000 K": 24.7}, "isochoric_specific_heat_at_298_K_J_per_g_K": 0.377, "mean_on_site_force_constant_N_per_m": {"Cu": 46, "Cd": 110, "Ga": 144, "S": 137}, "rms_displacement_along_one_axis_at_298_K_Å": {"Cu": 0.145, "Cd": 0.131, "Ga": 0.103, "S": 0.109}, "rms_displacement_along_one_axis_at_0_K_Å": {"Cu": 0.058, "Cd": 0.046, "Ga": 0.045, "S": 0.052}, "rms_displacement_by_axis_at_298_K_Å": {"Cu": {"a": 0.146, "b": 0.136, "c": 0.164}, "Cd": {"a": 0.127, "b": 0.133, "c": 0.136}, "Ga": {"a": 0.099, "b": 0.103, "c": 0.104}, "S": {"a": 0.106, "b": 0.111, "c": 0.113}}}, "structure": {"cell": {"a": 14.671, "b": 3.923, "c": 6.804, "beta": 116.66}, "sites": [["Cu", "2a", 0, 0, 0], ["Cd", "2a", 0.2404, 0, 0.8885], ["Cd", "2a", 0.744, 0, 0.4193], ["Ga", "2a", 0.4957, 0, 0.4688], ["S", "2a", 0.045, 0, 0.6993], ["S", "2a", 0.3212, 0, 0.3088], ["S", "2a", 0.5526, 0, 0.2066], ["S", "2a", 0.8247, 0, 0.8229]], "relaxed_in": "r²SCAN", "starting_structure": "a calculated one from the Alexandria database"}, "ground_state": {"method": "r²SCAN", "program": "dft", "energy_above_hull_meV_per_atom": 74, "magnetic_order": "none"}, "notes_on_the_results": {"notes": ["For the interpolation, each force constant is shared among its pair's periodic images, with weights that fall as the seventh power of their distance, and the shares are then adjusted to meet Born and Huang's conditions of rotational invariance and zero stress. That leaves the modes at the superlattice's own wavevectors as they were calculated.", "With so small a gap the electrons are smeared by 0.15 eV, as a metal's are, which can put some of them across it.", "The band gap in r²SCAN is too small for Born charges, so the LO–TO splitting is left out near Γ, and the top of each band of modes may be too low. So may the highest frequency, and any gap between the bands may be too wide or not be real.", "The zone's boundary is listed only where a wave doubles the cell. The softest mode there has 58% of its kinetic energy on Cd, 22% on S and 10% on Cu, and moves the atoms mostly along c. Cd moves furthest.", "The dispersion's lines are in the reciprocal axes of the conventional cell, and run from Γ up to the wave that doubles the primitive cell. A point with * is interpolated, which is least sure for the lowest branches, and can make a real mode imaginary, or an imaginary one real. On a superlattice under 10 Å across, a low mode with * can be off by half or more, as one was in our test of HfVGe. Without the LO–TO splitting, its longitudinal modes may be too low at ζ = 0, and any interpolated point is less sure."]}, "run_times": {"this_property": ["r²SCAN single point, 131 runs: from 17 s (8 atoms, 512 k-points) to 64 s (16 atoms, 256 k-points) on 16 vCPUs (AMD EPYC), summing to 85 min.", "phonopy, phonon spectrum and thermal properties from given force constants (8 atoms): 2 s on 4 vCPUs (Intel Xeon).", "phonopy, phonon spectrum and thermal properties from given force constants (8 atoms): 2 s on 1 vCPU (Intel Xeon).", "phonopy, phonon density of states from given force constants (8 atoms): 1 s on 1 vCPU (Intel Xeon).", "phonopy, phonon dispersion from given force constants (8 atoms): 1 s on 1 vCPU (Intel Xeon).", "Together these used 23 vCPU-hours."]}}